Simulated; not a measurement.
{"material": "ZrO2 with Ca on 3.12% of the cation sites and compensating vacancies on 1.56% of the O sites, as a (111) film at +2% biaxial strain", "series": ["Fluorite oxides with 1 Ca on cation sites and 1 anion vacancy, in a cell of 32 formula units, as a (111) film at +2% strain: the host changes", "ZrO2 with 1 X on cation sites and 1 anion vacancy, in a cell of 32 formula units, as a (111) film at +2% strain: the element X changes", "ZrO2 with 1 Ca on cation sites and 1 anion vacancy, in a cell of 32 formula units, as a (111) film: the strain changes", "ZrO2 with n Ca on cation sites and n anion vacancies, in a cell of 32 formula units, as a (111) film at +2% strain: the number n changes"], "method": "Plane-wave PAW DFT in our DFT code, with static nuclei, in a neutral periodic cell of 32 formula units, Zr31CaO63. Structures were searched with the learned potential PET-MAD, which also proposed the steps, and relaxed on r²SCAN+rVV10's forces at the k-point (¼, ¼, ¼). Values in r²SCAN, PBEsol and LDA are each relaxed again in that functional, on its own lattice, and HSE06's are single points on the r²SCAN+rVV10 structures. Energies, gaps and charges are taken on four k-points that include Γ, after a search for lower electronic states, which also tries spin in the main method, and in the others if the gap is narrow. A gap is between the last filled and the first empty level there, a defect's included. The smooth cutoff is centred at 570 eV, or 510 eV in HSE06. The film is a bulk cell with no surfaces, whose plane is held at this strain from the same composition's stress-free polar phase (positive is tensile). It can stretch and shear out of that plane. The polar phase's long axis is a, its polar and spacer layers alternate along b, and its polar axis is c. Space groups are those of the pure oxides. The starting state was tested for a plateau by relaxing its atoms further, towards 0.001 eV/Å, and then its cell if they moved, and any fall of over 0.5 meV per formula unit was kept. The reversed states and any minimum on a route weren't tested so. The cations are in one fixed quasi-random arrangement. Coordinations are Hoppe's effective ones, with their weighted bond lengths. The dopants' and vacancies' sites aren't searched again in the reversed state, so it can differ in energy. Uniform reversal is a climbing elastic band on which the rows of anions along c are held in step, as is the ions' net shift along a and b. The atoms are otherwise free. A barrier is its top over the starting state. That top wasn't tested for a second unstable direction, so a lower way may lie beside it. The polarisation is half the charge that a reversal moves along c, by Berry phases. Those phases, and the images' and the reversed state's energies, are at (¼, ¼, ¼). The steepest slope is the field along c at which the band's own path would run downhill throughout. Nothing is relaxed in a field, so it only estimates the intrinsic coercive field. Real films switch by nuclei and moving walls, at lower fields. The free path holds no atoms, and its barrier depends on the cell's size. It was searched with PET-MAD, on which its way between the saddles rests. The other methods have only the saddle that is highest in the main one.", "known_errors": ["The checks against measurements give mean differences, for r²SCAN+rVV10 unless another method is named. Our marks were set beforehand. A value's is in brackets, and changes between compositions or stresses have to be within 50% of their size, with 80% going the right way.", "The polarisation by the tetragonal route, against spontaneous ones inferred from Y-doped HfO2 films: 12% off on 3 values (mark 20%). This met our marks.", "That polarisation, against √3 times the remanent one of (111) HfO2 films with Ce, Y or Zr: 2.1 times as large on 5 values (mark 20%); the changes are 46% off; 2 of 2 go the right way. This missed our marks. A remanent value counts only the part of a film that is polar and switches.", "The steepest slope of a uniform reversal's energy against its polarisation, on the route where it's least, against the coercive fields along c of (111) HfO2 films with Ce, Y or Zr: 7.7 times as large on 5 values (mark 50%). This missed our marks. Films switch by nuclei and moving walls.", "Barriers have no measured values. Other dopants weren't checked, nor the effects of vacancies or strain.", "VASP's r²SCAN+rVV10 differs by 4% on 22 barriers (of 74 meV per formula unit on average).", "In undoped crystals, on 24 barriers (of 106 meV per formula unit on average), the differences from the RPA are 5% for r²SCAN+rVV10, 7% for r²SCAN, 5% for PBEsol, 9% for LDA and 12% for HSE06.", "The free path is searched twice, the second time harder, and the lower sound one is kept. ", "Our DFT code warns that the Berry phases' mesh is coarse, but 2×2×4 k-points changed 15 polarisations by 0.3% at most.", "Another quasi-random arrangement of the dopants changed 48 uniform barriers by 11% on average, and 37 meV per formula unit at most."], "starting_state": {"r²SCAN+rVV10": {"a_b_c_A": [5.317, 5.107, 5.132], "angles_deg": [91.5, 91.5, 91.3], "volume_per_cation_site_A3": 34.8, "by_element": {"Ca": {"coordination": 6.0, "bond_A": 2.319, "bader_charge_e": 1.58}, "Zr": {"coordination": 6.5, "bond_A": 2.15, "bader_charge_e": 2.69}, "O": {"coordination": 3.3, "bond_A": 2.153, "bader_charge_e": -1.35}}, "mean_anion_shifts_from_fluorite_A": {"tetragonal_along_a": 0.356, "polar_along_c": 0.25, "antipolar_along_c": 0.245}, "mean_stress_in_the_plane_GPa": 5.9}, "gap_eV": {"r²SCAN+rVV10": 3.9, "HSE06": 5.03}}, "uniform_reversal": {"by the tetragonal structure": {"motion": "The threefold oxygens go back through their fluorite sites, and the same layers end polar.", "barrier_meV_per_formula_unit": {"r²SCAN+rVV10": 18.2, "r²SCAN": 18.5, "PBEsol": 18.4, "HSE06": 18.6}, "polarisation_uC_per_cm2": {"r²SCAN+rVV10": 42.3, "r²SCAN": 40.1, "PBEsol": 43.5, "LDA": 44.9}, "steepest_slope_as_a_field_there_and_back_MV_per_cm": {"r²SCAN+rVV10": [5.7, 3.4], "r²SCAN": [5.4, 3.2], "PBEsol": [5.7, 3.4], "LDA": [5.5, 4.9]}, "reversed_state's_energy_meV_per_formula_unit": {"r²SCAN+rVV10": 7.8, "r²SCAN": 7.0, "PBEsol": 6.8, "LDA": 7.0}, "r²SCAN+rVV10": {"band": "It began as a straight one by the undistorted tetragonal structure, since a band by way of the relaxed tetragonal minimum was higher.", "polarisation_normal_to_the_film_uC_per_cm2": 24.0, "anions'_mean_travel_against_the_cations_A": 0.473, "effective_charge_of_an_anion_over_that_travel_e": -1.97, "images": {"charge_switched_uC_per_cm2": [0.0, 5.7, 11.8, 17.9, 23.0, 32.4, 40.9, 48.1, 57.2, 66.8, 72.0, 78.4, 84.5], "energy_meV_per_formula_unit": [0.0, 3.6, 11.0, 16.6, 18.0, 14.0, 8.0, 7.3, 11.9, 15.3, 14.1, 10.3, 7.8], "largest_force_left_eV_per_A": 0.04}}, "top": {"r²SCAN+rVV10": {"a_b_c_A": [5.273, 5.122, 5.124], "angles_deg": [91.4, 92.1, 91.7], "volume_per_cation_site_A3": 34.55, "by_element": {"Ca": {"coordination": 6.4, "bond_A": 2.341, "bader_charge_e": 1.59}, "Zr": {"coordination": 6.2, "bond_A": 2.14, "bader_charge_e": 2.69}, "O": {"coordination": 3.2, "bond_A": 2.144, "bader_charge_e": -1.35}}, "mean_anion_shifts_from_fluorite_A": {"tetragonal_along_a": 0.309, "polar_along_c": 0.114, "antipolar_along_c": 0.098}, "mean_stress_in_the_plane_GPa": 4.0}, "gap_eV": {"r²SCAN+rVV10": 4.22, "HSE06": 5.36}}}, "with the layers changing roles": {"motion": "The spacer layers turn polar as the polar ones turn into spacers. Halfway is the Pbcn structure, or the tetragonal one where the antipolar shift vanishes.", "barrier_meV_per_formula_unit": {"r²SCAN+rVV10": 27.3, "r²SCAN": 26.0, "PBEsol": 27.5, "HSE06": 25.7}, "polarisation_uC_per_cm2": {"r²SCAN+rVV10": 43.9, "r²SCAN": 41.7, "PBEsol": 44.9, "LDA": 46.7}, "steepest_slope_as_a_field_there_and_back_MV_per_cm": {"r²SCAN+rVV10": [6.1, 5.1], "r²SCAN": [5.2, 4.7], "PBEsol": [5.8, 5.0], "LDA": [7.6, 5.2]}, "reversed_state's_energy_meV_per_formula_unit": {"r²SCAN+rVV10": 11.5, "r²SCAN": 10.9, "PBEsol": 11.7, "LDA": 13.2}, "antipolar_shift_near_halfway_A": {"r²SCAN+rVV10": 0.01, "r²SCAN": 0.02, "PBEsol": 0.01, "LDA": 0.01}, "r²SCAN+rVV10": {"polarisation_normal_to_the_film_uC_per_cm2": 25.0, "anions'_mean_travel_against_the_cations_A": 0.492, "effective_charge_of_an_anion_over_that_travel_e": -1.97, "images": {"charge_switched_uC_per_cm2": [0.0, 7.8, 16.4, 26.6, 32.8, 38.2, 42.5, 47.2, 51.8, 59.9, 67.6, 79.9, 87.9], "energy_meV_per_formula_unit": [0.0, 5.3, 14.9, 17.1, 13.2, 9.0, 7.1, 8.3, 13.5, 23.2, 27.2, 17.6, 11.5], "largest_force_left_eV_per_A": 0.06}}, "top": {"r²SCAN+rVV10": {"a_b_c_A": [5.289, 5.121, 5.12], "angles_deg": [91.5, 91.9, 91.5], "volume_per_cation_site_A3": 34.62, "by_element": {"Ca": {"coordination": 6.3, "bond_A": 2.33, "bader_charge_e": 1.59}, "Zr": {"coordination": 6.2, "bond_A": 2.137, "bader_charge_e": 2.69}, "O": {"coordination": 3.2, "bond_A": 2.142, "bader_charge_e": -1.35}}, "mean_anion_shifts_from_fluorite_A": {"tetragonal_along_a": 0.318, "polar_along_c": -0.122, "antipolar_along_c": 0.123}, "mean_stress_in_the_plane_GPa": 3.6}, "gap_eV": {"r²SCAN+rVV10": 4.18, "HSE06": 5.3}}}, "across the cation planes": {"motion": "The threefold oxygens go on through a plane of cations, by the Pbcm structure. That moves charge the opposite way to the other two routes.", "barrier_meV_per_formula_unit": {"r²SCAN+rVV10": 141.9, "r²SCAN": 151.0, "PBEsol": 141.9, "LDA": 144.8, "HSE06": 168.1}, "polarisation_uC_per_cm2": {"r²SCAN+rVV10": 69.5, "r²SCAN": 71.2, "PBEsol": 69.2, "LDA": 69.0}, "steepest_slope_as_a_field_there_and_back_MV_per_cm": {"r²SCAN+rVV10": [15.8], "r²SCAN": [15.9, 15.3], "PBEsol": [16.2, 15.1], "LDA": [17.4, 16.0]}, "reversed_state's_energy_meV_per_formula_unit": {"r²SCAN+rVV10": -1.0, "r²SCAN": -1.7, "PBEsol": -1.3, "LDA": -0.5}, "r²SCAN+rVV10": {"polarisation_normal_to_the_film_uC_per_cm2": 39.5, "anions'_mean_travel_against_the_cations_A": 0.764, "effective_charge_of_an_anion_over_that_travel_e": -2.01, "images": {"charge_switched_uC_per_cm2": [0.0, 8.4, 19.4, 32.8, 48.8, 66.4, 86.0, 103.8, 118.5, 130.1, 138.9], "energy_meV_per_formula_unit": [0.0, 8.1, 40.9, 85.5, 125.4, 141.3, 124.2, 83.7, 38.3, 7.6, -1.0], "largest_force_left_eV_per_A": 0.04}}, "top": {"r²SCAN+rVV10": {"a_b_c_A": [5.348, 5.05, 5.084], "angles_deg": [92.7, 91.6, 91.6], "volume_per_cation_site_A3": 34.26, "by_element": {"Ca": {"coordination": 5.6, "bond_A": 2.324, "bader_charge_e": 1.59}, "Zr": {"coordination": 6.0, "bond_A": 2.136, "bader_charge_e": 2.67}, "O": {"coordination": 3.1, "bond_A": 2.127, "bader_charge_e": -1.34}}, "mean_anion_shifts_from_fluorite_A": {"tetragonal_along_a": 0.344, "polar_along_c": 0.61, "antipolar_along_c": 0.609}, "mean_stress_in_the_plane_GPa": 6.7}, "gap_eV": {"r²SCAN+rVV10": 3.86, "HSE06": 4.92}}}}, "easiest_uniform_route": {"r²SCAN+rVV10": "by the tetragonal structure", "r²SCAN": "by the tetragonal structure", "PBEsol": "by the tetragonal structure", "HSE06": "by the tetragonal structure"}, "lowest_free_path_found": {"search": "PET-MAD relaxed 14 paths, towards 3 reversed states. The one that was kept, by its r²SCAN+rVV10 top, began as the route by the tetragonal structure, taken as a moving front. It has 2 high summits in PET-MAD, of which r²SCAN+rVV10 refined 1.", "barrier_meV_per_formula_unit": {"r²SCAN+rVV10": 13.1, "r²SCAN": 13.6, "LDA": 9.2, "HSE06": 13.6}, "r²SCAN+rVV10": {"barrier_eV_per_cell": 0.42, "barrier_over_the_lowest_uniform_one": 0.72, "rows_of_oxygen_at_the_top": {"under a fifth of the way": 1, "on their way": 7, "over four fifths of the way": 0}}, "top": {"r²SCAN+rVV10": {"a_b_c_A": [5.272, 5.117, 5.121], "angles_deg": [91.5, 92.1, 91.7], "volume_per_cation_site_A3": 34.48, "by_element": {"Ca": {"coordination": 6.3, "bond_A": 2.338, "bader_charge_e": 1.59}, "Zr": {"coordination": 6.3, "bond_A": 2.141, "bader_charge_e": 2.69}, "O": {"coordination": 3.2, "bond_A": 2.145, "bader_charge_e": -1.35}}, "mean_anion_shifts_from_fluorite_A": {"tetragonal_along_a": 0.309, "polar_along_c": 0.125, "antipolar_along_c": 0.104}, "mean_stress_in_the_plane_GPa": 3.7}, "gap_eV": {"r²SCAN+rVV10": 4.29, "HSE06": 5.42}}}, "changes": {"from": "ZrO2 with Ca on 3.12% of the cation sites and compensating vacancies on 1.56% of the O sites, as a (111) film at 0% biaxial strain", "the barrier to uniform reversal by the tetragonal structure, in meV per formula unit": {"r²SCAN+rVV10": -14.3, "r²SCAN": -13.3, "PBEsol": -13.4, "HSE06": -12.3, "methods_agree_on_the_sign": "yes"}, "the barrier to uniform reversal with the layers changing roles, in meV per formula unit": {"r²SCAN+rVV10": -14.5, "r²SCAN": -14.4, "PBEsol": -14.0, "HSE06": -14.2, "methods_agree_on_the_sign": "yes"}, "the barrier to uniform reversal across the cation planes, in meV per formula unit": {"r²SCAN+rVV10": 8.5, "r²SCAN": 7.0, "PBEsol": 5.2, "LDA": 8.2, "HSE06": 4.9, "methods_agree_on_the_sign": "yes"}, "the barrier on the lowest free path found, in meV per formula unit": {"r²SCAN+rVV10": -14.1, "r²SCAN": -14.1, "LDA": -11.9, "HSE06": -13.6, "methods_agree_on_the_sign": "yes"}, "the polarisation that reverses by the tetragonal structure, in μC/cm²": {"r²SCAN+rVV10": -6.2, "r²SCAN": -6.7, "PBEsol": -5.9, "LDA": -6.0, "methods_agree_on_the_sign": "yes"}, "the polarisation that reverses across the cation planes, in μC/cm²": {"r²SCAN+rVV10": 4.2, "r²SCAN": 4.6, "PBEsol": 4.0, "LDA": 3.6, "methods_agree_on_the_sign": "yes"}}, "r²SCAN+rVV10_structure_at_the_top_by_the_tetragonal_structure": {"cell_A": [[10.545, -0.092, -0.164], [-0.212, 10.24, -0.164], [-0.212, -0.092, 10.245]], "fractional_positions": {"Ca": "0.0025 0.0022 0.0159", "Zr": "0.0110 0.0118 0.5084; 0.9953 0.2466 0.2578; 0.9941 0.2532 0.7698; 0.0054 0.5065 0.0187; 0.0090 0.5047 0.5036; 0.9964 0.7521 0.2634; 0.0070 0.7370 0.7514; 0.2440 0.9984 0.2548; 0.2339 0.9998 0.7570; 0.2546 0.2347 0.0029; 0.2583 0.2439 0.5038; 0.2462 0.4978 0.2567; 0.2367 0.4939 0.7614; 0.2570 0.7428 0.0063; 0.2596 0.7474 0.5054; 0.5065 0.0058 0.0094; 0.5080 0.0110 0.5072; 0.4932 0.2507 0.2617; 0.4940 0.2532 0.7591; 0.5028 0.5021 0.0091; 0.5085 0.5100 0.5097; 0.4962 0.7488 0.2621; 0.4947 0.7485 0.7567; 0.7450 0.0036 0.2521; 0.7397 0.0098 0.7520; 0.7531 0.2456 0.0077; 0.7612 0.2438 0.5039; 0.7428 0.4966 0.2615; 0.7448 0.5035 0.7620; 0.7431 0.7436 0.0198; 0.7607 0.7477 0.5099", "O": "0.1507 0.1362 0.1423; 0.1058 0.1361 0.3855; 0.1515 0.1308 0.6311; 0.1102 0.1309 0.8768; 0.0855 0.3894 0.1553; 0.1631 0.3907 0.4051; 0.0797 0.3897 0.6524; 0.1547 0.3771 0.9009; 0.1526 0.6278 0.1334; 0.1065 0.6351 0.3856; 0.1485 0.6357 0.6383; 0.1013 0.6179 0.8835; 0.0998 0.8784 0.1663; 0.1692 0.8963 0.4148; 0.0817 0.8904 0.6541; 0.1493 0.8672 0.8941; 0.3985 0.1171 0.1340; 0.3586 0.1194 0.3841; 0.3992 0.1200 0.6328; 0.3552 0.1064 0.8873; 0.3366 0.3606 0.1531; 0.4106 0.3647 0.4043; 0.3328 0.3593 0.6575; 0.4064 0.3560 0.9051; 0.3996 0.6166 0.1379; 0.3573 0.6196 0.3858; 0.3978 0.6178 0.6344; 0.3510 0.6112 0.8883; 0.3454 0.8645 0.1491; 0.4140 0.8632 0.4025; 0.3357 0.8605 0.6580; 0.4191 0.8541 0.9063; 0.6448 0.1298 0.1339; 0.6073 0.1314 0.3822; 0.6465 0.1407 0.6329; 0.6009 0.1323 0.8842; 0.5864 0.3834 0.1511; 0.6596 0.3852 0.4032; 0.5815 0.3993 0.6598; 0.6577 0.3899 0.9036; 0.6455 0.6260 0.1415; 0.6066 0.6345 0.3889; 0.6516 0.6383 0.6394; 0.6000 0.6333 0.8897; 0.5951 0.8794 0.1488; 0.6680 0.8895 0.4056; 0.5841 0.8951 0.6569; 0.6867 0.8965 0.9091; 0.8850 0.1306 0.1389; 0.8589 0.1132 0.3864; 0.8985 0.1202 0.6336; 0.8519 0.1305 0.8790; 0.8391 0.3725 0.1485; 0.9089 0.3607 0.4016; 0.8282 0.3618 0.6558; 0.9023 0.3823 0.8963; 0.8956 0.6236 0.1352; 0.8548 0.6157 0.3885; 0.9000 0.6118 0.6336; 0.8562 0.6600 0.8818; 0.8470 0.8692 0.1463; 0.9153 0.8584 0.4100; 0.8396 0.8583 0.6747"}}, "run_times": ["tighter r²SCAN+rVV10 relaxations of the phases in our DFT code, 6 runs (95 atoms): 50 to 75 s each on 8 vCPUs (AMD EPYC, AMD EPYC 9755, Intel Xeon).", "one route's r²SCAN+rVV10 relaxations and elastic bands in our DFT code, with starts and steps from PET-MAD, 4 runs (95 atoms): 383 to 951 s each on 8 vCPUs (AMD EPYC, Intel Xeon).", "a search for paths with PET-MAD, and its r²SCAN+rVV10 saddles in our DFT code, 2 runs (95 atoms): 814 to 1,264 s each on 16 vCPUs (AMD EPYC).", "r²SCAN+rVV10 single points in our DFT code, with a search for lower electronic states and Bader charges (95 atoms): 974 s on 8 vCPUs (AMD EPYC).", "the phases, bands and saddle relaxed again in r²SCAN, in our DFT code, with steps from PET-MAD (95 atoms): 2,049 s on 8 vCPUs (Intel Xeon).", "tighter r²SCAN relaxations of the phases in our DFT code (95 atoms): 222 s on 8 vCPUs (AMD EPYC).", "r²SCAN single points in our DFT code, with a search for lower electronic states (95 atoms): 549 s on 8 vCPUs (AMD EPYC).", "the phases, bands and saddle relaxed again in PBEsol, in our DFT code, with steps from PET-MAD (95 atoms): 1,209 s on 8 vCPUs (Intel Xeon).", "tighter PBEsol relaxations of the phases in our DFT code (95 atoms): 172 s on 8 vCPUs (Intel Xeon).", "PBEsol single points in our DFT code, with a search for lower electronic states (95 atoms): 212 s on 8 vCPUs (Intel Xeon).", "the phases, bands and saddle relaxed again in LDA, in our DFT code, with steps from PET-MAD (95 atoms): 1,469 s on 8 vCPUs (Intel Xeon).", "tighter LDA relaxations of the phases in our DFT code (95 atoms): 136 s on 8 vCPUs (AMD EPYC).", "LDA single points in our DFT code, with a search for lower electronic states (95 atoms): 123 s on 8 vCPUs (Intel Xeon).", "HSE06 single points in our DFT code, with a search for lower electronic states (95 atoms): 1,514 s on 16 vCPUs (AMD EPYC).", "r²SCAN+rVV10 single points in our DFT code, with a search for lower electronic states and Berry phases (95 atoms): 3,983 s on 8 vCPUs (Intel Xeon).", "r²SCAN single points in our DFT code, with a search for lower electronic states and Berry phases (95 atoms): 1,747 s on 8 vCPUs (Intel Xeon).", "PBEsol single points in our DFT code, with a search for lower electronic states and Berry phases (95 atoms): 1,460 s on 8 vCPUs (Intel Xeon).", "LDA single points in our DFT code, with a search for lower electronic states and Berry phases (95 atoms): 693 s on 8 vCPUs (Intel Xeon)."]}